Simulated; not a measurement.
{"formula": "C14H34B18CoOS4", "space_group": "P1", "property": "refractive index and optical absorption", "method": {"name": "r²SCAN+rVV10 by independent particles, moved to HSE06's gap, without excitons, local fields, phonons or spin–orbit coupling", "program": "dft", "known_error": "We have no test on magnets, and in our tests on 54 other crystals with direct gaps over 1.2 eV, it missed the refractive index measured below the gap by 3% on average."}, "notes": ["In a magnet one shift for all transitions is crude, and those within an ion's own shell, which colour many such crystals, are missing.", "The onsets rest on HSE06's gap, which is too narrow in such crystals, and leave out excitons, which lower a real edge and so take back much of that error, or reverse it. In our two tests, that gap lay 0.3 and 0.4 eV above the measured edge of absorption.", "Coordinates of k are in the reciprocal axes of the conventional cell.", "The remaining notes are on the crystal's structure and ground state.", "r²SCAN+rVV10 can choose the wrong magnetic order, or give one to a crystal that really has none."], "caution": "Some of these results are doubtful; see the notes after them.", "structure": {"cell": {"a": 6.908, "b": 9.574, "c": 10.955, "alpha": 73.13, "beta": 84.73, "gamma": 76.43}, "sites": [["Co", "1a", -0.0021, -0.0002, 0.0018], ["H", "1a", 0.0238, 0.2077, 0.2909], ["H", "1a", 0.0646, 0.3073, 0.639], ["H", "1a", 0.1079, 0.6076, 0.6002], ["H", "1a", 0.1464, 0.6942, 0.1027], ["H", "1a", 0.1613, 0.8875, 0.4674], ["H", "1a", 0.1726, 0.1859, 0.0516], ["H", "1a", 0.2357, 0.8285, 0.883], ["H", "1a", 0.2853, 0.9946, 0.6444], ["H", "1a", 0.243, 0.3062, 0.4447], ["H", "1a", 0.2725, 0.1025, 0.847], ["H", "1a", 0.2872, 0.4423, 0.6008], ["H", "1a", 0.3239, 0.6173, 0.5022], ["H", "1a", 0.3778, 0.9238, 0.049], ["H", "1a", 0.4093, 0.7128, 0.2851], ["H", "1a", 0.4261, 0.0308, 0.2408], ["H", "1a", 0.3987, 0.1462, 0.4128], ["H", "1a", 0.4887, 0.2416, 0.5031], ["H", "1a", 0.5141, 0.7645, 0.4895], ["H", "1a", 0.5583, 0.1117, 0.0524], ["H", "1a", 0.6212, 0.8482, 0.5824], ["H", "1a", 0.5762, 0.9821, 0.7461], ["H", "1a", 0.6192, 0.3033, 0.7019], ["H", "1a", 0.677, 0.3899, 0.4876], ["H", "1a", 0.7069, 0.8625, 0.1626], ["H", "1a", 0.7263, 0.5593, 0.384], ["H", "1a", 0.7572, 0.6836, 0.5485], ["H", "1a", 0.7348, 0.9912, 0.3753], ["H", "1a", 0.7516, 0.2036, 0.1143], ["H", "1a", 0.8399, 0.7772, 0.96], ["H", "1a", 0.8542, 0.1128, 0.5342], ["H", "1a", 0.8922, 0.3875, 0.3877], ["H", "1a", 0.9118, 0.3082, 0.8908], ["H", "1a", 0.9803, 0.6775, 0.3715], ["H", "1a", 0.9962, 0.7924, 0.7089], ["B", "1a", 0.0141, 0.7909, 0.3018], ["B", "1a", 0.0023, 0.2024, 0.701], ["B", "1a", 0.0379, 0.0953, 0.262], ["B", "1a", 0.1001, 0.8008, 0.1426], ["B", "1a", 0.1211, 0.911, 0.359], ["B", "1a", 0.1319, 0.0219, 0.6994], ["B", "1a", 0.2617, 0.807, 0.2584], ["B", "1a", 0.2763, 0.9931, 0.2357], ["B", "1a", 0.7257, 0.011, 0.7684], ["B", "1a", 0.7283, 0.0823, 0.903], ["B", "1a", 0.7512, 0.1984, 0.7421], ["B", "1a", 0.8556, 0.9007, 0.1723], ["B", "1a", 0.8729, 0.9712, 0.3043], ["B", "1a", 0.8701, 0.8955, 0.901], ["B", "1a", 0.8743, 0.0912, 0.1472], ["B", "1a", 0.8853, 0.0885, 0.6441], ["B", "1a", 0.9109, 0.1992, 0.8594], ["B", "1a", 0.9623, 0.9037, 0.7419], ["C", "1a", 0.1046, 0.9165, 0.8533], ["C", "1a", 0.1192, 0.0908, 0.1128], ["C", "1a", 0.1275, 0.0867, 0.8305], ["C", "1a", 0.2454, 0.9274, 0.1105], ["C", "1a", 0.2676, 0.5606, 0.5948], ["C", "1a", 0.374, 0.5773, 0.7], ["C", "1a", 0.3968, 0.2568, 0.4227], ["C", "1a", 0.4734, 0.3514, 0.3031], ["C", "1a", 0.4826, 0.5272, 0.9303], ["C", "1a", 0.5046, 0.4785, 0.0617], ["C", "1a", 0.5224, 0.6514, 0.6894], ["C", "1a", 0.6078, 0.7414, 0.5709], ["C", "1a", 0.6211, 0.4264, 0.2906], ["C", "1a", 0.7348, 0.4412, 0.3936], ["O", "1a", 0.5417, 0.1159, 0.965], ["S", "1a", 0.3079, 0.4844, 0.8536], ["S", "1a", 0.3598, 0.3687, 0.1626], ["S", "1a", 0.6277, 0.6387, 0.8311], ["S", "1a", 0.68, 0.523, 0.1365]], "relaxed_in": "r²SCAN+rVV10", "starting_structure": "a measured one from the Crystallography Open Database"}, "values": {"refractive_index_at_long_wavelengths": 1.91, "electronic_permittivity": 3.66, "refractive_index_at_589_nm": 2.02, "refractive_index_at_589_nm_by_polarisation": {"at 44° from b": 1.77, "at 32° from a": 1.96, "at 17° from c": 2.29}, "birefringence_at_long_wavelengths": 0.371, "birefringence_at_589_nm": 0.523, "abbe_number": null, "onset_of_direct_absorption_at_1_per_μm_eV": 2.75, "onset_above_band_gap_eV": 1.93, "onset_of_direct_absorption_at_10_per_μm_eV": 2.79, "direct_absorption_at_589_nm_per_μm": 0, "efficiency_of_an_ideal_solar_cell_0.5_μm_thick_by_direct_absorption_percent": 1.7}, "ground_state": {"method": "r²SCAN+rVV10", "program": "dft", "energy_above_hull_meV_per_atom": 202, "magnetic_order": "ferromagnetic", "kind_of_order_is_decided_in_this_method": false}, "notes_on_the_results": {"notes": ["Every transition is moved up by 0.99 eV, which makes the least direct gap 2.18 eV, as in HSE06. The band gap in HSE06 is 0.83 eV, and without a phonon or the flip of a spin nothing is absorbed between the two.", "The transition across r²SCAN+rVV10's least direct gap, at the zone-boundary point k = (0.5, 0, 0.5), is forbidden or nearly so: its Kane energy 2|p|²/m is under 0.01 eV. The first transition at that point whose mean Kane energy is 1 eV or more lies 1.60 eV higher.", "Direct absorption that is under 1 per μm, but can still matter in a thick piece, begins at the least direct gap of 2.18 eV.", "Some polarisation reaches 1 per μm at 2.74 eV, and each has done so by 3.12 eV. But they don't all reach it at once until 3.79 eV.", "Up to 9 eV, the mean ε₂, smoothed by 0.1 eV, has 7 peaks, of which the lowest in energy and the most prominent are 2.2 at 2.9 eV, 1.9 at 3.8 eV, 3.1 at 4.8 eV and 1.9 at 6.0 eV.", "The mean index rises by 0.1411 from 656 to 486 nm, for an Abbe number of 7.2, which doesn't count, since the crystal absorbs at or near those wavelengths.", "Sunlight (AM1.5G) offers 53.0 mA/cm² above the band gap of 0.83 eV, of which a film 500 nm thick on a mirror, with no reflection at its front, absorbs 4.0 by direct transitions. With only the radiative loss of a perfect absorber with that gap, a film's efficiency would be 1.7%.", "If this gap lies between the filled and the empty d levels of Co, HSE06 may overstate it, since in pyrite it sets such levels over 1 eV farther apart than GW does (Zhang and Jiang, 2021, Front. Chem. 9, 747972). The onsets would then be too high, and the index too low.", "The remaining notes are on the crystal's structure and ground state.", "Its volume ends 6% smaller than in the measured structure from which it began. The calculation leaves out thermal and zero-point expansion.", "In r²SCAN+rVV10, a gap as narrow as this crystal's is often half the real one, or less."]}, "run_times": {"this_property": ["HSE06 single point with band energies (72 atoms, 12 k-points, bands at 6 k-points, spin-polarised): 99 s on 32 vCPUs (Intel Xeon).", "PBEsol+U single point (72 atoms, 6 k-points, spin-polarised): 13 s on 16 vCPUs (AMD EPYC).", "HSE06 single point (72 atoms, 12 k-points, spin-polarised): 74 s on 32 vCPUs (Intel Xeon).", "r²SCAN+rVV10 single point with independent-particle optics (72 atoms, 72 k-points, 36-point k-mesh for the optics, 269 bands, k·p interpolation between the k-points, spin-polarised): 9.0 min on 16 vCPUs (Intel Xeon).", "r²SCAN+rVV10 single point with independent-particle optics (72 atoms, 72 k-points, 1 k-point for the optics, 90 empty bands, spin-polarised): 3.0 min on 16 vCPUs (AMD EPYC).", "Together these used 4.8 vCPU-hours."]}}